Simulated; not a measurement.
{"formula": "RbAg2CrCl8", "space_group": "P-1", "property": "relaxed structure and formation energy", "method": {"name": "r²SCAN+U+rVV10 (U = 1 eV on Cr)", "program": "dft", "known_error": "On oxides and halides with a U in our tests, it missed measured formation enthalpies by 0.03 eV per atom and volumes by 2% on average. Its competing phases and elements may have used any of our builds. Put on one zero, their energies agreed within 0.13 meV per atom in nine of ten, but about one magnetic run in fifty ended in another state."}, "notes": ["A learned potential took the relaxation's first steps, and DFT finished it. No distortion of lower symmetry was looked for, except any that an order of spins or orbitals brings, so the crystal may be unstable against one.", "The hull is built from a list of measured and predicted phases of these elements, in the same method. Most of those were relaxed by a learned potential and then loosely by DFT, which in a few left the potential's cell as it was.", "The energies of the metals with a U, and of O₂, F₂ and Cl₂, each have a shift that is fitted to measured formation enthalpies.", "A label such as Cl1 counts that element's sites, in the structure's order.", "The formation energy is relative to bcc Rb, fcc Ag, Cr's fitted energy and Cl₂'s fitted energy.", "Our list of phases has no other structure of this formula, so none was compared.", "Its gap is called direct or indirect in the zone of the magnetic cell, which is twice as large as the crystal's primitive cell and folds its bands.", "r²SCAN+U+rVV10 can choose the wrong magnetic order, or give one to a crystal that really has none."], "caution": "Some of these results are doubtful; see the notes after them.", "values": {"formation_energy_eV_per_atom": -1.084, "energy_above_hull_meV_per_atom": 55, "band_gap_eV": 0.43, "gap_is_direct": false, "least_direct_gap_eV": 0.45, "density_g_per_cm3": 3.42, "volume_Å3_per_atom": 25.77, "magnetic_order": "antiferromagnetic", "kind_of_order_is_decided_in_this_method": true, "net_moment_μB_per_formula_unit": 0.0, "dimensions_of_bonding": 3, "is_polar": false, "nearest_neighbours_Å": {"Cr–Cl": 2.35, "Ag–Cl": 2.45, "Rb–Cl": 3.34}, "neighbours": {"Rb": "8 Cl at 3.34 to 3.58 Å [4 more Cl at 4.15 to 4.18 Å]", "Ag": "6 Cl (4 at 2.45 to 2.49, 1 at 2.90 and 1 at 3.30 Å) and 1 Cr at 3.30 Å", "Cr": "6 Cl (2 at 2.35 and 4 at 2.36 Å) [CrCl₆ octahedron]", "Cl1": "1 Cr at 2.36 Å, 2 Ag at 2.90 and 3.30 Å and 1 Rb at 3.34 Å", "Cl2": "1 Cr at 2.36 Å and 1 Ag at 2.47 Å (Cr–Cl–Ag 86°)", "Cl3": "1 Cr at 2.35 Å, 1 Ag at 2.45 Å (Cr–Cl–Ag 87°) and 1 Rb at 3.39 Å", "Cl4": "2 Ag at 2.45 and 2.49 Å (92° apart) and 2 Rb at 3.43 and 3.58 Å"}, "shortest_distances_of_other_pairs_Å": {"Ag–Ag": 3.56}, "lowest_mixture_of_other_formulas": [{"formula": "RbAgCl3", "space_group": "Pm-3m", "share_of_atoms": 0.417, "formation_energy_eV_per_atom": -1.298, "structure_is_from": "the Materials Project"}, {"formula": "CrCl3", "space_group": "R-3", "share_of_atoms": 0.333, "formation_energy_eV_per_atom": -1.428, "structure_is_from": "the Materials Project"}, {"formula": "Ag3Cl5", "space_group": "C2/m", "share_of_atoms": 0.222, "formation_energy_eV_per_atom": -0.551, "structure_is_by_analogy": true}, {"formula": "Cl2", "share_of_atoms": 0.028}], "energy_above_that_mixture_meV_per_atom": 55}, "structure": {"cell": {"a": 6.199, "b": 6.424, "c": 8.181, "alpha": 72.77, "beta": 83.53, "gamma": 88.07}, "sites": [["Rb", "1a", 0, 0, 0], ["Ag", "2i", 0.4227, 0.4915, 0.2183], ["Cr", "1g", 0, 0.5, 0.5], ["Cl", "2i", 0.1121, 0.5119, 0.7634], ["Cl", "2i", 0.2579, 0.226, 0.4843], ["Cl", "2i", 0.2622, 0.7647, 0.3507], ["Cl", "2i", 0.4965, 0.2214, 0.0608]], "relaxed_in": "r²SCAN+U+rVV10 (U = 1 eV on Cr)", "before_relaxation": {"source": "a calculated one from the Alexandria database", "space_group": "P-1", "cell": {"a": 6.261, "b": 6.723, "c": 8.662, "alpha": 73.2, "beta": 82.72, "gamma": 87.49}, "sites": [["Rb", "1a", 0, 0, 0], ["Ag", "2i", 0.4253, 0.4942, 0.2158], ["Cr", "1g", 0, 0.5, 0.5], ["Cl", "2i", 0.1278, 0.4953, 0.7435], ["Cl", "2i", 0.2462, 0.2409, 0.4675], ["Cl", "2i", 0.2501, 0.7551, 0.3534], ["Cl", "2i", 0.4968, 0.233, 0.0554]]}}, "notes_on_the_results": {"notes": ["Through its 6 Cl, Ag shares a face with 1 Cr, an edge with 1 Ag, and corners with 2 Ag (Ag–Cl–Ag 175°) and 1 Cr. Through its 6 Cl, Cr shares faces with 2 Ag, and corners with 2 Ag. That count leaves out Rb.", "Occupations of the d shells' natural orbitals, out of 1 for each spin, with U = 1 eV on Cr: Cr, majority 0.99, 0.98 × 2, 0.39, 0.37 and minority 0.26, 0.25, 0.09 × 2, 0.07.", "The electrons with a U may settle in several states, and this is the lowest that a search found in this cell.", "The crystal has moments on Ag, which has no U, and in our tests on such compounds the gap in r²SCAN+U+rVV10 was typically a third of HSE06's."]}, "run_times": {"relaxation_and_ground_state": ["The learned potential PET-OMat, first guess at the structure, which DFT may not use (12 atoms): 12 s on 4 vCPUs (AMD EPYC).", "r²SCAN+U+rVV10 single point, 35 runs (spin-polarised): from 7 s (12 atoms, 32 k-points) to 56 s (24 atoms, 72 k-points) on 16 vCPUs, summing to 9.4 min.", "r²SCAN+U+rVV10 single point (12 atoms, 36 k-points, light settings): 20 s on 4 vCPUs (Intel Xeon).", "r²SCAN+U+rVV10 search for the lowest filling of the orbitals (12 atoms, 12 k-points, spin-polarised, light settings): 90 s on 4 vCPUs (Intel Xeon).", "r²SCAN+U+rVV10 search for the lowest filling of the orbitals (24 atoms, 8 k-points, spin-polarised, light settings): 22 s on 16 vCPUs (Intel Xeon).", "r²SCAN+U+rVV10 relaxation, 2 runs (spin-polarised): 43 s (12 atoms, 72 k-points, 7 steps) and 52 s (24 atoms, 36 k-points, 5 steps) on 16 vCPUs (Intel Xeon).", "r²SCAN+U+rVV10 single point with band energies, 3 runs (24 atoms, 72 k-points, spin-polarised): from 34 s (bands at 15 k-points) to 2.6 min (bands at 125 k-points) on 16 vCPUs (Intel Xeon), summing to 4.8 min.", "Together these used 4.5 vCPU-hours."]}}